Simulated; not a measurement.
{"formula": "FrPb(CO3)F", "space_group": "P-6m2", "property": "refractive index and optical absorption", "method": {"name": "r²SCAN with spin–orbit coupling, by independent particles, with the shift that would give HSE06's gap without the coupling, and without excitons, local fields or phonons", "program": "dft", "known_error": "In our tests it missed 15 measured gaps of compounds of Tl, Pb or Bi by 0.4 eV on average, mostly too low, and eight refractive indices were 4% too high."}, "notes": ["Each transition is smeared by 0.1 eV, which limits how well an onset is placed.", "Local fields, which are strong in a molecule or a molecular ion, would lower the index most along its bonds, and can halve the birefringence, though they hardly changed a carbonate's.", "In our tests on five halides of Tl or Pb, HSE06's gap with the coupling was 0.4 to 1.0 eV narrower than the measured one.", "The remaining notes are on the crystal's structure and ground state.", "Nearly all the compounds of Fr from which the hull is built are copies of like elements' compounds, so a missing competing phase is likelier than usual.", "The gap in r²SCAN is typically 20 to 30% too narrow, by our tests.", "With spin–orbit coupling a gap in r²SCAN is usually too narrow, so it needn't be nearer the real one than the gap without."], "structure": {"cell": {"a": 5.444, "c": 5.059}, "sites": [["Fr", "1a", 0, 0, 0], ["Pb", "1d", "1/3", "2/3", 0.5], ["C", "1f", "2/3", "1/3", 0.5], ["O", "3k", 0.8033, 0.1967, 0.5], ["F", "1c", "1/3", "2/3", 0]], "relaxed_in": "r²SCAN", "starting_structure": "a guess, made by putting other elements into another crystal's structure, with its cell estimated from like compounds, by learned potentials and a fit to DFT's volumes"}, "values": {"refractive_index_at_long_wavelengths": 1.83, "electronic_permittivity": 3.34, "refractive_index_at_589_nm": 1.87, "refractive_index_at_589_nm_by_polarisation": {"across c": 1.92, "along c": 1.78}, "birefringence_at_long_wavelengths": 0.128, "birefringence_at_589_nm": 0.139, "abbe_number": 26, "onset_of_direct_absorption_at_1_per_μm_eV": 4.33, "onset_above_band_gap_eV": 0.28, "onset_of_direct_absorption_at_10_per_μm_eV": 4.61, "direct_absorption_at_589_nm_per_μm": 0, "efficiency_of_an_ideal_solar_cell_0.5_μm_thick_by_direct_absorption_percent": 0.0}, "ground_state": {"method": "r²SCAN", "program": "dft", "energy_above_hull_meV_per_atom": 0, "magnetic_order": "none"}, "notes_on_the_results": {"notes": ["Every transition is moved up by 1.01 eV, which without the coupling would make the least direct gap 5.10 eV, as in HSE06. The coupling narrows r²SCAN's least direct gap by 0.77 eV, to 3.32 eV, which the shift makes 4.33 eV. It narrows r²SCAN's band gap by 0.56 eV, and the same change turns the 4.60 eV in HSE06 into 4.05 eV.", "All polarisations reach 1 per μm together, at 4.33 eV.", "Up to 11 eV, the mean ε₂, smoothed by 0.1 eV, has peaks of 3.2 at 5.8 eV, 2.7 at 7.0 eV and 4.1 at 8.8 eV.", "Without the coupling, by the same functional and shift, absorption would reach 1 per μm at 5.29 eV, which is 0.69 eV above its band gap of 4.60 eV; the spread between polarisations would be 0.33 eV; the index at 589 nm would be 1.83; the Abbe number would be 33.1; a film's efficiency would be 0.0%."]}, "run_times": {"this_property": ["r²SCAN single point (7 atoms, 5×5×5 k-mesh): 6 s on 4 vCPUs (Intel Xeon).", "HSE06 single point with band energies (7 atoms, 4×4×4 k-mesh, bands at 2 k-points): 12 s on 16 vCPUs (Intel Xeon).", "r²SCAN+SOC single point with band energies (7 atoms, 5×5×5 k-mesh, with a search for the band edges over many further k-points): 36 s on 16 vCPUs (Intel Xeon).", "r²SCAN+SOC single point with independent-particle optics (7 atoms, 150 k-points, 32,400-point k-mesh for the optics, 54 empty bands): 32 min on 32 vCPUs (Intel Xeon).", "r²SCAN single point with independent-particle optics (7 atoms, 150 k-points, 32,400-point k-mesh for the optics, 27 empty bands): 9.7 min on 16 vCPUs (Intel Xeon).", "r²SCAN single point with independent-particle optics (7 atoms, 150 k-points, 27 empty bands, k·p interpolation between the k-points): 3.1 min on 4 vCPUs (Intel Xeon).", "Together these used 20 vCPU-hours."]}}